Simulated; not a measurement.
{"property": "capture of carriers at a defect's level", "host": "α-quartz SiO₂", "formula": "SiO2", "space_group": "P3_221", "defect": "Hf on a site of Si next to a vacancy of Si", "symbol": "Hf_Si–v_Si", "level": "(0/-1)", "series": ["Capture at the levels of Hf_Si–v_Si in α-quartz SiO₂", "Capture at the (0/-1) level of Hf_Si in α-quartz SiO₂, alone and with a neighbouring defect", "Capture at the (0/-1) level of v_Si in α-quartz SiO₂, alone and with a neighbouring defect"], "method": "Every value is calculated by DFT, and not measured, in our plane-wave PAW DFT code. Each is under its method's name: the screened hybrid HSE06; DD-r²SCAN, which is r²SCAN with a share of 1/ε∞ = 0.417 of unscreened exact exchange; the middle-range hybrid HISS; or plain r²SCAN, whose gap is too narrow. The cell has 144 sites, on r²SCAN's lattice, with one mean-value k-point and smooth cutoffs centred on 510 eV (HSE06 and HISS) and 540 eV (DD-r²SCAN and r²SCAN). Each charge's start came from a search of many sites, shapes and spins in r²SCAN and HSE06, on an earlier build. HSE06 relaxed those starts. To find two states that a downhill path joins, one charge's structure is then given the other charge and relaxed. Each method relaxed both states at those spins, and followed each along the line through the minima, with closed shells kept unpolarised. Lower electronic states were searched for at both minima's structures, and not at the other points. The points take a looser SCF tolerance than the default, which moved a test's energy by under 0.2 meV. Where the carrier leaves its orbital on the defect, the difference of the two curves is extended as a straight line. Levels have Kumagai and Oba's correction (Phys. Rev. B 89, 195205), and count from that method's own band edges. The ions beyond the cell are added, as a second vibration that a point charge displaces, to the relaxation energies, Huang–Rhys factors, light, barriers and cross-sections. Cross-sections follow Alkauskas, Yan and Van de Walle (Phys. Rev. B 90, 075202), on each method's anharmonic curves. All take HSE06's electron–phonon coupling with the bands within 26 meV of the edge, uncorrected for the cell's charge, and a point charge's Sommerfeld factor at HSE06's harmonic mean mass. That analysis is by our own code. There is no spin–orbit coupling, dispersion term, vibrational entropy or narrowing of the gap by vibrations.", "lab_check": {"result": "This kind missed most of the marks that were set before it was compared with measurements. Only its levels passed. The figures are HSE06's, mostly for Si, Ge and GaN, and no gate oxide or silicon nitride was checked.", "levels": "Passed in HSE06 and DD-r²SCAN, and missed in the other two. 55 of 57 were found, and missed by 0.13 eV on average (10% of the gap), and by up to 0.67. DD-r²SCAN's missed by 0.13, HISS's by 0.18 and r²SCAN's by 0.28. Differences within a host missed by 0.14 eV, which is 90% of their mean size, though those over 0.2 eV had the right sign in 93% of pairs. The only three in oxides (Ga₂O₃ and ZnO) were all about 0.4 eV too shallow (34 to 71% of their depth). HSE06's gaps of GaN and AlN are 8% too narrow, and the other hybrids' 5 to 16% too wide. Oxides' gaps may be further off.", "relaxation_energies": "Missed. 20 were too large by 0.17 eV on average (53% of the measured mean), as an offset and not a factor, and the other hybrids' were larger still. In GaN about 0.07 eV of that comes from how the measured ones are defined. Changes within a host were good to 28%, and those over 0.1 eV had the right sign in 96% of pairs. Ten phonon energies were 37% too low, largely as they leave out the ions beyond the cell.", "light": "Missed. All 16 energies were too low, by 0.45 eV on average (17%; DD-r²SCAN's missed by 12% and HISS's by 11%) and by up to 1.3 in ZnO, though changes over 0.2 eV within a host all had the right sign. Ten widths in GaN were within 11% on average, but their order was unreliable.", "cross_sections": "Missed badly. 30 of 44 got a value. The 16 that release under three times their relaxation energy were off by a median factor of 10, and by up to 10⁵. The other 14 were off by a median factor of about 6,000, and by up to 10¹⁰ or more, nearly all too low, as were all 7 at attractive centres.", "barriers": "Missed. The cross-sections' own had a value for only 11, which missed by 0.02 eV on average, or as much as their size. Of the 16 classical barriers on the curves, 8 were under 0.1 eV, and the rest were 0.12 to 2.3 eV. So a high barrier or a small cross-section here doesn't show that the real capture is slow."}, "known_error": "A random sample, of 69 levels of 25 defects, was repeated in HSE06 in a cell about twice as large, at one k-point. In gaps over 2 eV the levels moved by 0.3% of the gap on average, the relaxation energies by 1.5% of their mean and the barriers by 5% of theirs. In narrower gaps those were 1.3%, 7% and 27%, the last mostly in a few cases. Cross-sections typically moved under twofold, but at worst by over 10⁵ (in Ge). By the later, fuller set of those repeats, about one in nine distances between the minima, and one in seven Huang–Rhys factors, moved by 10% or more. Searching 26 crossings in all coordinates changed their barriers by about 20% of their mean, and lowered 5 by over 0.1 eV. In a small cell, VASP's HSE06 repeated 172 sums of the two relaxation energies to 0.3% of their mean in the wider gaps, and to 0.5% in the narrower. In one more it ended in another electronic state, and was 55% higher. A barrier that rests on an extended curve is rough. Searching 61 defects again, with three times the random moves, found a lower state at 7 of their 183 stable charges (4%).", "definitions": "Q is the mass-weighted distance along the straight line from the higher charge's minimum (x = 0) to the lower's (x = 1). A charge's relaxation energy is its energy at the other's structure above its own minimum. Its phonon energy is from the cell's curvature along Q about that minimum, and its Huang–Rhys factor counts the phonons in its relaxation. A barrier on the curves is the least classical energy at which the two states meet, with the carrier at its band's edge. Tunnelling or a crossing off the line can make a real activation energy far lower, and a repulsive centre's field adds to it. Marcus's is (released − λ)²/4λ, for the mean relaxation energy λ, where the two are within twofold. A capture is inverted if it releases more than the final charge's relaxation energy. Light's energies are vertical ones, between the level and that band's edge. They're given where they lie in the gap and both charges keep the carrier on the defect, and don't show that it glows. A width is at half height, for a Gaussian. It takes one vibration along the line for all those in the cell, and so is narrower than they would give wherever soft and stiff ones both take part. A cross-section is for direct capture by many phonons alone, into one final structure, and is the coefficient over √(3kT/m), with the density-of-states mass. It leaves out capture through excited or hydrogen-like states, other vibrations, Auger capture and light, so a real one can be far larger. The carrier is taken to be in its band, though many oxides trap holes by themselves. A host's atom between the sites, with an empty site beside it, has sometimes just swung aside by about 1 Å, with its bonds whole. A small v is a vacancy.", "notes_with_values_in_HSE06_unless_they_name_another_method": ["Some of these results are doubtful; see the notes after them."], "band_gap_eV": {"HSE06": 7.82, "DD-r²SCAN": 10.58, "HISS": 8.97, "r²SCAN": 6.61}, "level_above_valence_band_eV": {"HSE06": 2.46, "DD-r²SCAN": 3.78, "HISS": 2.96, "r²SCAN": 1.53}, "distance_between_the_minima_u½Å": {"HSE06": 9.89, "DD-r²SCAN": 9.71, "HISS": 9.91, "r²SCAN": 9.14}, "longest_move_of_an_atom_Å": {"HSE06": 1.31, "DD-r²SCAN": 1.31, "HISS": 1.32, "r²SCAN": 1.25}, "part_of_each_relaxation_energy_from_ions_beyond_the_cell_eV": 0.33, "states": [{"charge": 0, "net_spin_μB": 0, "structure_in_HSE06": "One O lies between the sites, with 2 O at 1.41 to 1.43 Å and 1 Hf at 2.50 Å. One Hf lies about midway between a 4-fold site of Si and a 2-fold site of O, both empty, with 6 O at 1.89 to 2.83 Å. A 4-fold site of Si is empty, 1.27 Å from the O and 2.27 Å from the Hf. Those two atoms are 2.50 Å apart.", "relaxation_energy_eV": {"HSE06": 2.45, "DD-r²SCAN": 3.31, "HISS": 3.07, "r²SCAN": 1.5}, "phonon_energy_meV": {"HSE06": 33, "DD-r²SCAN": 40, "HISS": 38, "r²SCAN": 28}, "Huang_Rhys_factor": {"HSE06": 67.0, "DD-r²SCAN": 77.0, "HISS": 74.0, "r²SCAN": 44.0}}, {"charge": -1, "net_spin_μB": 1, "structure_in_HSE06": "One O lies between the sites, with 1 O at 1.31 Å and 1 Hf at 2.40 Å. One O lies between the sites, with 1 Si at 1.59 Å and 1 Hf at 2.09 Å. One Hf lies 0.74 Å from a 2-fold site of O, with 6 O at 1.95 to 2.40 Å. A 4-fold site of Si is empty, 3.14 Å from the O, 2.92 Å from the O and 1.04 Å from the Hf. A 4-fold site of Si is empty, 1.74 Å from the O, 1.64 Å from the O and 2.03 Å from the Hf. A 2-fold site of O is empty, 2.97 Å from the O, 1.44 Å from the O and 3.15 Å from the Hf.", "relaxation_energy_eV": {"HSE06": 5.09, "DD-r²SCAN": 5.89, "HISS": 5.8, "r²SCAN": 4.42}, "phonon_energy_meV": {"HSE06": 25, "DD-r²SCAN": 25, "HISS": 25, "r²SCAN": 23}, "Huang_Rhys_factor": {"HSE06": 190.0, "DD-r²SCAN": 230.0, "HISS": 220.0, "r²SCAN": 180.0}}], "electron_capture": {"reaction": "Hf_Si–v_Si(0) + e⁻ → Hf_Si–v_Si(-1)", "centre": "neutral", "energy_released_eV": {"HSE06": 5.36, "DD-r²SCAN": 6.8, "HISS": 6.01, "r²SCAN": 5.08}, "barrier_rests_on_an_extended_curve_in": "HSE06, HISS and r²SCAN", "barrier_on_the_curves_eV": {"HSE06": 0.0, "DD-r²SCAN": "not found, as the level stops moving", "HISS": 0.0, "r²SCAN": 0.02}, "Marcus's_barrier_eV": {"DD-r²SCAN": 0.26, "HISS": 0.14}, "emitted_light_eV": {"HSE06": 0.27, "DD-r²SCAN": 0.91, "HISS": 0.21, "r²SCAN": 0.66}, "absorbed_light_that_frees_the_carrier_eV": {"HSE06": 7.81, "DD-r²SCAN": 10.11, "r²SCAN": 6.57}, "no_cross_section": "No usable electron–phonon coupling was obtained."}, "hole_capture": {"reaction": "Hf_Si–v_Si(-1) + h⁺ → Hf_Si–v_Si(0)", "centre": "attractive", "energy_released_eV": {"HSE06": 2.46, "DD-r²SCAN": 3.78, "HISS": 2.96, "r²SCAN": 1.53}, "barrier_on_the_curves_eV": {"HSE06": 0.0, "HISS": 0.01, "r²SCAN": 0.0}, "Marcus's_barrier_eV": {"DD-r²SCAN": 0.04, "HISS": 0.12}, "emitted_light_eV": {"DD-r²SCAN": 0.47}, "absorbed_light_that_frees_the_carrier_eV": {"HSE06": 7.55, "DD-r²SCAN": 9.67, "HISS": 8.77, "r²SCAN": 5.95}, "doubts_on_the_cross_section": "The coupling was taken at a minimum beyond the stretch over which the curves follow one orbital, so it may be another orbital's. A value over 1.0e-14 cm² passes what s-wave scattering allows at 300 K, so it only shows that the capture is very fast.", "direct_multiphonon_cross_section_at_300_K_cm²": {"HSE06": 3.3e-12, "DD-r²SCAN": 3.9e-13, "HISS": 3.4e-12, "r²SCAN": 3e-12}, "its_range_among_the_hybrids_in_decades": 0.9, "in_HSE06": {"coupling_eV_per_u½Å": 0.01, "coupling_taken_at": "Hf_Si–v_Si(0)", "Sommerfeld_factor_at_300_K": 63.0, "coefficient_at_300_K_cm³_per_s": 1.9e-05, "cross_section_cm²": {"150 K": 6.7e-12, "450 K": 2.1e-12}, "its_activation_energy_near_300_K_eV": -0.03}}, "agreement_between_methods": {"the_level_lies": {"in the gap's lower half": "HSE06, DD-r²SCAN, HISS and r²SCAN"}, "the_lower_barrier_on_the_curves_is": {"neither, within 0.05 eV or both too high": "HSE06, HISS and r²SCAN"}, "the_electron's_capture_is": {"inverted": "HSE06, DD-r²SCAN, HISS and r²SCAN"}, "the_hole's_capture_is": {"inverted": "HSE06, DD-r²SCAN and r²SCAN", "not inverted": "HISS"}, "range_of_λ_among_the_hybrids_as_percent_of_its_mean": 19}, "atoms_in_HSE06": {"orbital_that_takes_the_carrier": "By Löwdin's projections at x = 0.5 and one k-point, which can make like atoms differ, it has 42% on O1 (mostly p), 32% on O2 (mostly p) and 18% on O3 (mostly p), and 1% on the half of the atoms that is furthest from the defect.", "bonds_and_near_distances_that_change_most_Å_from_0_to_-1": ["O1–O2 1.431 → 2.650", "O2–Hf1 2.826 → 2.092", "O3–O2 2.311 → 3.044", "O2–Si1 1.713 → 1.589", "O5–Hf1 1.886 → 2.003", "O1–O3 1.409 → 1.309", "O4–O3 2.727 → 2.826", "O1–Hf1 2.498 → 2.404", "O4–O2 2.732 → 2.780"], "columns": "atom | place at x = 0, in Å from the defect's middle | move to x = 1, in Å | moments at x = 0 and 1, in μB | Bader charges likewise", "nearest_atoms": ["O1 | 0.25 1.05 -0.09 | 0.79 -0.55 -0.89 | 0.00 0.62 | -0.12 -0.24", "Hf1 | 0.39 -1.33 0.67 | -0.14 0.26 -0.01 | 0.00 0.01 | 2.79 2.85", "O2 | -1.06 1.09 0.48 | 0.36 -0.33 0.52 | 0.00 0.02 | -0.79 -1.56", "O3 | 0.13 1.05 -1.50 | 0.08 -0.13 -0.41 | 0.00 0.31 | -0.77 -0.62", "O4 | -1.04 -1.32 -0.81 | -0.15 0.03 -0.01 | 0.00 0.00 | -1.54 -1.55", "O5 | 1.04 -2.91 -0.12 | 0.01 0.20 -0.04 | 0.00 0.00 | -1.48 -1.55", "O6 | -0.47 -2.10 2.20 | -0.03 0.00 -0.06 | 0.00 0.00 | -1.48 -1.51", "O7 | 2.08 -1.10 1.78 | -0.07 0.11 0.01 | 0.00 0.00 | -1.55 -1.56", "Si1 | -1.48 2.52 1.34 | 0.09 -0.38 0.06 | 0.00 0.00 | 3.33 3.33", "O8 | -1.92 3.71 0.38 | 0.09 -0.53 -0.17 | 0.00 0.00 | -1.68 -1.68"]}, "curves_in_HSE06": {"columns": "x | Q in u½Å | the cell's energy in eV above its own minimum, of Hf_Si–v_Si(0) | of Hf_Si–v_Si(-1). Brackets mark a point that the curve leaves out, as one charge's electrons are changing their state there or before it, and a dash one that wasn't obtained.", "points": ["-0.38 | -3.72 | 2.569 | –", "-0.28 | -2.78 | 1.404 | –", "-0.19 | -1.91 | 0.621 | (5.430)", "-0.12 | -1.19 | 0.223 | (5.183)", "0.00 | 0.00 | 0.000 | (4.758)", "0.10 | 0.99 | 0.107 | 3.736", "0.20 | 1.98 | 0.349 | 2.729", "0.30 | 2.97 | 0.639 | 2.001", "0.40 | 3.96 | 0.931 | 1.488", "0.50 | 4.95 | 1.206 | 1.100", "0.60 | 5.94 | 1.457 | 0.773", "0.70 | 6.93 | 1.674 | 0.484", "0.80 | 7.92 | 1.835 | 0.240", "0.90 | 8.90 | 1.969 | 0.067", "1.00 | 9.89 | 2.120 | 0.000", "1.15 | 11.37 | 2.484 | 0.184", "1.26 | 12.50 | 2.981 | 0.625", "1.38 | 13.69 | 3.789 | 1.416", "1.51 | 14.91 | (4.976) | 2.608"]}, "host_crystal": {"primitive_cell_Å": ["4.9192 0.0000 0.0000", "-2.4596 4.2602 0.0000", "0.0000 0.0000 5.4160"], "supercell_matrix": [[-2, 1, 0], [-2, -3, 0], [2, 1, 2]], "nearest_image_Å": 13, "means_over_directions_in_r²SCAN": {"optical_permittivity": 2.4, "static_permittivity": 4.5, "mean_longitudinal_optical_phonon_meV": 124}, "masses_of_one_band_and_valley_in_HSE06": {"electron": {"density_of_states": 0.49, "harmonic_mean": 0.49}, "hole": {"density_of_states": 4.2, "harmonic_mean": 3.0}}}, "notes_on_the_results": {"notes_with_values_in_HSE06_unless_they_name_another_method": ["At the other charge's structure Hf_Si–v_Si(0) has a lower electronic state than the one whose values are given: by 0.93 eV in HSE06 (net spin 2 μB), 1.55 eV in DD-r²SCAN (net spin 0 μB), 1.22 eV in HISS (net spin 2 μB) and 0.59 eV in r²SCAN (net spin 2 μB).", "In HSE06, DD-r²SCAN, HISS and r²SCAN the carrier changes its orbital on the defect between the minima. The curves keep to one orbital, so barriers beyond that change are less sure.", "In HSE06, DD-r²SCAN, HISS and r²SCAN an atom moves by over 0.6 Å, so one straight vibration describes the change only roughly.", "In DD-r²SCAN the level stops moving along the line before it reaches the conduction band. An excited state, which an extended curve may follow, or other motions could still take it there, so this doesn't show that electrons are captured slowly.", "A level that involves a strongly relaxed state can depend on the cell. "]}, "run_times": ["HSE06 relaxation and search for lower electronic states in our DFT code, 3 runs (143 atoms): 21 to 27 s each on one H100.", "HSE06 in our DFT code: both charges' relaxations, the points of both curves, and the searches for lower electronic states (143 atoms): 190 s on one H100.", "HSE06 relaxation of the perfect supercell, and band edges in the primitive cell, in our DFT code (144 atoms): 15 s on one H200.", "HSE06 electron–phonon couplings with the band edges in our DFT code (143 atoms): 52 s on one H100.", "DD-r²SCAN in our DFT code: both charges' relaxations, the points of both curves, and the searches for lower electronic states (143 atoms): 433 s on one H100.", "DD-r²SCAN relaxation of the perfect supercell, and band edges in the primitive cell, in our DFT code (144 atoms): 14 s on one H200.", "HISS in our DFT code: both charges' relaxations, the points of both curves, and the searches for lower electronic states (143 atoms): 260 s on one H100.", "HISS relaxation of the perfect supercell, and band edges in the primitive cell, in our DFT code (144 atoms): 24 s on one H200.", "r²SCAN in our DFT code: both charges' relaxations, the points of both curves, and the searches for lower electronic states (143 atoms): 835 s on 32 vCPUs (Intel Xeon 6975P-C).", "r²SCAN relaxation of the perfect supercell, and band edges in the primitive cell, in our DFT code (144 atoms): 10 s on 32 vCPUs (AMD EPYC)."]}